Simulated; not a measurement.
{"property": "capture of carriers at a defect's level", "host": "Hf₀.₅Zr₀.₅O₂ in hafnia's polar orthorhombic form, with Hf and Zr in alternate (001) planes", "formula": "HfZrO4", "space_group": "Pc", "defect": "Sc on a site of Hf next to Y on a site of Zr", "symbol": "Sc_Hf–Y_Zr", "level": "(0/-1)", "series": ["Capture at the levels of Sc_Hf–Y_Zr in Hf₀.₅Zr₀.₅O₂ in hafnia's polar orthorhombic form, with Hf and Zr in alternate (001) planes", "Capture at the (0/-1) level of Sc_Hf in Hf₀.₅Zr₀.₅O₂ in hafnia's polar orthorhombic form, with Hf and Zr in alternate (001) planes, alone and with a neighbouring defect", "Capture at the (0/-1) level of Y_Zr in Hf₀.₅Zr₀.₅O₂ in hafnia's polar orthorhombic form, with Hf and Zr in alternate (001) planes, alone and with a neighbouring defect"], "method": "Every value is calculated by DFT, and not measured, in our plane-wave PAW DFT code. Each is under its method's name: the screened hybrid HSE06; DD-r²SCAN, which is r²SCAN with a share of 1/ε∞ = 0.205 of unscreened exact exchange; the middle-range hybrid HISS; or plain r²SCAN, whose gap is too narrow. The cell has 144 sites, on r²SCAN's lattice, with one mean-value k-point and smooth cutoffs centred on 510 eV (HSE06 and HISS) and 540 eV (DD-r²SCAN and r²SCAN). Each charge's start came from a search of many sites, shapes and spins in r²SCAN and HSE06, on an earlier build. HSE06 relaxed those starts. To find two states that a downhill path joins, one charge's structure is then given the other charge and relaxed. Each method relaxed both states at those spins, and followed each along the line through the minima, with closed shells kept unpolarised. Lower electronic states were searched for at both minima's structures, and not at the other points. The points take a looser SCF tolerance than the default, which moved a test's energy by under 0.2 meV. Where the carrier leaves its orbital on the defect, the difference of the two curves is extended as a straight line. Levels have Kumagai and Oba's correction (Phys. Rev. B 89, 195205), and count from that method's own band edges. The ions beyond the cell are added, as a second vibration that a point charge displaces, to the relaxation energies, Huang–Rhys factors, light, barriers and cross-sections. Cross-sections follow Alkauskas, Yan and Van de Walle (Phys. Rev. B 90, 075202), on each method's anharmonic curves. All take HSE06's electron–phonon coupling with the bands within 26 meV of the edge, uncorrected for the cell's charge, and a point charge's Sommerfeld factor at HSE06's harmonic mean mass. That analysis is by our own code. There is no spin–orbit coupling, dispersion term, vibrational entropy or narrowing of the gap by vibrations.", "lab_check": {"result": "This kind missed most of the marks that were set before it was compared with measurements. Only its levels passed. The figures are HSE06's, mostly for Si, Ge and GaN, and no gate oxide or silicon nitride was checked.", "levels": "Passed in HSE06 and DD-r²SCAN, and missed in the other two. 55 of 57 were found, and missed by 0.13 eV on average (10% of the gap), and by up to 0.67. DD-r²SCAN's missed by 0.13, HISS's by 0.18 and r²SCAN's by 0.28. Differences within a host missed by 0.14 eV, which is 90% of their mean size, though those over 0.2 eV had the right sign in 93% of pairs. The only three in oxides (Ga₂O₃ and ZnO) were all about 0.4 eV too shallow (34 to 71% of their depth). HSE06's gaps of GaN and AlN are 8% too narrow, and the other hybrids' 5 to 16% too wide. Oxides' gaps may be further off.", "relaxation_energies": "Missed. 20 were too large by 0.17 eV on average (53% of the measured mean), as an offset and not a factor, and the other hybrids' were larger still. In GaN about 0.07 eV of that comes from how the measured ones are defined. Changes within a host were good to 28%, and those over 0.1 eV had the right sign in 96% of pairs. Ten phonon energies were 37% too low, largely as they leave out the ions beyond the cell.", "light": "Missed. All 16 energies were too low, by 0.45 eV on average (17%; DD-r²SCAN's missed by 12% and HISS's by 11%) and by up to 1.3 in ZnO, though changes over 0.2 eV within a host all had the right sign. Ten widths in GaN were within 11% on average, but their order was unreliable.", "cross_sections": "Missed badly. 30 of 44 got a value. The 16 that release under three times their relaxation energy were off by a median factor of 10, and by up to 10⁵. The other 14 were off by a median factor of about 6,000, and by up to 10¹⁰ or more, nearly all too low, as were all 7 at attractive centres.", "barriers": "Missed. The cross-sections' own had a value for only 11, which missed by 0.02 eV on average, or as much as their size. Of the 16 classical barriers on the curves, 8 were under 0.1 eV, and the rest were 0.12 to 2.3 eV. So a high barrier or a small cross-section here doesn't show that the real capture is slow."}, "known_error": "A random sample, of 69 levels of 25 defects, was repeated in HSE06 in a cell about twice as large, at one k-point. In gaps over 2 eV the levels moved by 0.3% of the gap on average, the relaxation energies by 1.5% of their mean and the barriers by 5% of theirs. In narrower gaps those were 1.3%, 7% and 27%, the last mostly in a few cases. Cross-sections typically moved under twofold, but at worst by over 10⁵ (in Ge). By the later, fuller set of those repeats, about one in nine distances between the minima, and one in seven Huang–Rhys factors, moved by 10% or more. Searching 26 crossings in all coordinates changed their barriers by about 20% of their mean, and lowered 5 by over 0.1 eV. In a small cell, VASP's HSE06 repeated 172 sums of the two relaxation energies to 0.3% of their mean in the wider gaps, and to 0.5% in the narrower. In one more it ended in another electronic state, and was 55% higher. A barrier that rests on an extended curve is rough. Searching 61 defects again, with three times the random moves, found a lower state at 7 of their 183 stable charges (4%).", "definitions": "Q is the mass-weighted distance along the straight line from the higher charge's minimum (x = 0) to the lower's (x = 1). A charge's relaxation energy is its energy at the other's structure above its own minimum. Its phonon energy is from the cell's curvature along Q about that minimum, and its Huang–Rhys factor counts the phonons in its relaxation. A barrier on the curves is the least classical energy at which the two states meet, with the carrier at its band's edge. Tunnelling or a crossing off the line can make a real activation energy far lower, and a repulsive centre's field adds to it. Marcus's is (released − λ)²/4λ, for the mean relaxation energy λ, where the two are within twofold. A capture is inverted if it releases more than the final charge's relaxation energy. Light's energies are vertical ones, between the level and that band's edge. They're given where they lie in the gap and both charges keep the carrier on the defect, and don't show that it glows. A width is at half height, for a Gaussian. It takes one vibration along the line for all those in the cell, and so is narrower than they would give wherever soft and stiff ones both take part. A cross-section is for direct capture by many phonons alone, into one final structure, and is the coefficient over √(3kT/m), with the density-of-states mass. It leaves out capture through excited or hydrogen-like states, other vibrations, Auger capture and light, so a real one can be far larger. The carrier is taken to be in its band, though many oxides trap holes by themselves. A host's atom between the sites, with an empty site beside it, has sometimes just swung aside by about 1 Å, with its bonds whole. A small v is a vacancy.", "notes_with_values_in_HSE06_unless_they_name_another_method": ["In this host HSE06 traps a hole with no defect, about 0.35 eV from its band's edge. So a defect binds one only by as much as its level is deeper than that.", "Some of these results are doubtful; see the notes after them."], "band_gap_eV": {"HSE06": 5.62, "DD-r²SCAN": 6.33, "HISS": 6.49, "r²SCAN": 4.47}, "level_above_valence_band_eV": {"HSE06": 1.46, "DD-r²SCAN": 1.57, "HISS": 1.94, "r²SCAN": 0.38}, "distance_between_the_minima_u½Å": {"HSE06": 5.49, "DD-r²SCAN": 5.62, "HISS": 5.82, "r²SCAN": 5.26}, "longest_move_of_an_atom_Å": {"HSE06": 0.72, "DD-r²SCAN": 0.72, "HISS": 0.75, "r²SCAN": 0.69}, "part_of_each_relaxation_energy_from_ions_beyond_the_cell_eV": 0.29, "states": [{"charge": 0, "net_spin_μB": 0, "structure_in_HSE06": "One Sc lies on a 7-fold site of Hf, with 7 O at 2.10 to 2.41 Å. One Y lies on a 7-fold site of Zr, with 8 O at 2.14 to 2.95 Å. Those two atoms are 3.83 Å apart. Of the host's other atoms, these have drawn together: O–O from 2.72 to 1.46 Å. Of the host's other atoms, these have drawn apart: O–Hf from 2.14 to 3.07 Å.", "relaxation_is_a_rough_one_from_an_extended_curve_in": "HSE06, DD-r²SCAN, HISS and r²SCAN", "relaxation_energy_eV": {"HSE06": 2.58, "DD-r²SCAN": 2.65, "HISS": 3.49, "r²SCAN": 1.48}, "phonon_energy_meV": {"HSE06": 66, "DD-r²SCAN": 66, "HISS": 72, "r²SCAN": 60}, "Huang_Rhys_factor": {"HSE06": 38.0, "DD-r²SCAN": 39.0, "HISS": 48.0, "r²SCAN": 23.0}}, {"charge": -1, "net_spin_μB": 1, "structure_in_HSE06": "One Sc lies on a 7-fold site of Hf, with 7 O at 2.10 to 2.33 Å. One Y lies on a 7-fold site of Zr, with 7 O at 2.14 to 2.36 Å. Those two atoms are 3.86 Å apart.", "relaxation_is_a_rough_one_from_an_extended_curve_in": "HSE06, DD-r²SCAN, HISS and r²SCAN", "relaxation_energy_eV": {"HSE06": 4.39, "DD-r²SCAN": 4.54, "HISS": 4.98, "r²SCAN": 4.06}, "phonon_energy_meV": {"HSE06": 29, "DD-r²SCAN": 31, "HISS": 32, "r²SCAN": 28}, "Huang_Rhys_factor": {"HSE06": 140.0, "DD-r²SCAN": 140.0, "HISS": 150.0, "r²SCAN": 140.0}}], "electron_capture": {"reaction": "Sc_Hf–Y_Zr(0) + e⁻ → Sc_Hf–Y_Zr(-1)", "centre": "neutral", "energy_released_eV": {"HSE06": 4.16, "DD-r²SCAN": 4.76, "HISS": 4.56, "r²SCAN": 4.09}, "barrier_rests_on_an_extended_curve_in": "HSE06, DD-r²SCAN, HISS and r²SCAN", "barrier_on_the_curves_eV": {"HSE06": 0.0, "DD-r²SCAN": "0.0 to 0.2, by where the extension begins", "HISS": 0.01, "r²SCAN": "0.0 to 0.1, by where the extension begins"}, "Marcus's_barrier_eV": {"HSE06": 0.03, "DD-r²SCAN": 0.09, "HISS": 0.01}, "no_cross_section": "No usable electron–phonon coupling was obtained."}, "hole_capture": {"reaction": "Sc_Hf–Y_Zr(-1) + h⁺ → Sc_Hf–Y_Zr(0)", "centre": "attractive", "energy_released_eV": {"HSE06": 1.46, "DD-r²SCAN": 1.57, "HISS": 1.94, "r²SCAN": 0.38}, "Marcus's_barrier_eV": {"HSE06": 0.3, "DD-r²SCAN": 0.29, "HISS": 0.31}, "no_cross_section": "No usable electron–phonon coupling was obtained."}, "agreement_between_methods": {"the_level_lies": {"in the gap's lower half": "HSE06, DD-r²SCAN, HISS and r²SCAN"}, "the_lower_barrier_on_the_curves_is": {"the electron's": "HSE06 and HISS"}, "the_electron's_capture_is": {"not inverted": "HSE06 and HISS", "inverted": "DD-r²SCAN and r²SCAN"}, "the_hole's_capture_is": {"not inverted": "HSE06, DD-r²SCAN, HISS and r²SCAN"}, "range_of_λ_among_the_hybrids_as_percent_of_its_mean": 20}, "atoms_in_HSE06": {"orbital_that_takes_the_carrier": "By Löwdin's projections at x = 0.5 and one k-point, which can make like atoms differ, it has 45% on O7 (mostly p) and 36% on O13 (mostly p), and 6% on the half of the atoms that is furthest from the defect.", "bonds_and_near_distances_that_change_most_Å_from_0_to_-1": ["O13–O7 1.458 → 2.459", "O13–Hf2 3.067 → 2.234", "Zr1–O7 2.928 → 3.139", "O4–Y1 2.947 → 3.073", "O15–Hf1 2.087 → 2.202", "Zr1–O14 2.157 → 2.266"], "columns": "atom | place at x = 0, in Å from the defect's middle | move to x = 1, in Å | moments at x = 0 and 1, in μB | Bader charges likewise", "nearest_atoms": ["Sc1 | 0.17 1.39 1.30 | 0.01 0.01 0.00 | 0.00 0.00 | 2.18 2.17", "Y1 | -0.17 -1.39 -1.30 | -0.01 -0.02 -0.02 | 0.00 0.01 | 2.28 2.27", "O1 | -1.30 2.27 2.50 | 0.02 0.02 0.02 | 0.00 0.00 | -1.38 -1.38", "O2 | 1.37 2.66 2.52 | 0.01 0.00 0.01 | 0.00 0.00 | -1.38 -1.38", "O3 | 1.21 2.68 -0.03 | 0.00 0.01 0.00 | 0.00 0.00 | -1.39 -1.39", "O4 | 1.66 0.15 0.41 | 0.09 0.04 0.04 | 0.00 0.04 | -1.40 -1.37", "O5 | 0.64 0.27 3.07 | 0.00 0.00 0.03 | 0.00 0.01 | -1.36 -1.36", "O6 | 0.70 0.37 -2.15 | 0.00 0.00 0.03 | 0.00 0.00 | -1.38 -1.38", "O7 | -1.19 -0.15 0.54 | 0.27 -0.13 0.08 | 0.00 0.73 | -0.76 -0.90", "O8 | 1.21 -2.50 0.02 | -0.01 0.01 0.01 | 0.00 0.01 | -1.40 -1.40", "O9 | -1.99 -0.34 -2.17 | -0.05 -0.03 0.07 | 0.00 0.01 | -1.36 -1.37", "O10 | -1.33 -2.85 -2.60 | -0.01 -0.01 -0.02 | 0.00 0.00 | -1.40 -1.41", "O11 | 1.43 -2.48 -2.62 | 0.01 -0.01 0.01 | 0.00 0.00 | -1.39 -1.39", "O12 | -1.46 -2.81 0.05 | -0.04 0.03 -0.02 | 0.00 0.01 | -1.40 -1.40", "O13 | -2.61 0.16 0.45 | -0.71 0.07 0.08 | 0.00 0.14 | -0.75 -1.31", "Hf1 | -2.54 -1.67 1.41 | -0.04 0.17 -0.10 | 0.00 0.00 | 2.74 2.76", "Zr1 | -2.76 1.34 -1.43 | -0.07 -0.06 0.12 | 0.00 0.00 | 2.72 2.72", "O14 | -1.25 2.31 -2.63 | -0.01 -0.02 0.04 | 0.00 0.00 | -1.38 -1.39", "O15 | -1.24 -2.82 2.56 | -0.02 0.04 -0.03 | 0.00 0.00 | -1.38 -1.39", "Hf2 | -5.29 1.35 1.33 | 0.14 -0.08 -0.07 | 0.00 0.01 | 2.75 2.77"]}, "curves_in_HSE06": {"columns": "x | Q in u½Å | the cell's energy in eV above its own minimum, of Sc_Hf–Y_Zr(0) | of Sc_Hf–Y_Zr(-1). Brackets mark a point that the curve leaves out, as one charge's electrons are changing their state there or before it, and a dash one that wasn't obtained.", "points": ["-0.32 | -1.75 | 2.665 | –", "-0.25 | -1.39 | 1.451 | –", "-0.18 | -0.99 | 0.628 | –", "-0.13 | -0.69 | 0.275 | (4.456)", "0.00 | 0.00 | 0.000 | (3.950)", "0.17 | 0.92 | 0.287 | 2.471", "0.33 | 1.83 | 0.864 | 1.322", "0.50 | 2.74 | 1.448 | 0.650", "0.67 | 3.66 | 1.875 | 0.273", "0.83 | 4.57 | 2.096 | 0.071", "1.00 | 5.49 | (2.186) | 0.000", "1.24 | 6.80 | (2.393) | 0.212", "1.38 | 7.60 | (2.774) | 0.659", "1.52 | 8.37 | (3.497) | 1.461", "1.65 | 9.07 | (4.629) | 2.669"]}, "host_crystal": {"primitive_cell_Å": ["0.0000 5.0511 0.0000", "-0.0077 0.0000 5.0781", "5.2654 0.0000 -0.0080"], "supercell_matrix": [[-2, 1, -1], [1, -2, -1], [-1, -2, 1]], "nearest_image_Å": 12.5, "means_over_directions_in_r²SCAN": {"optical_permittivity": 4.88, "static_permittivity": 23.6, "mean_longitudinal_optical_phonon_meV": 83}, "masses_of_one_band_and_valley_in_HSE06": {"electron": {"density_of_states": 1.8, "harmonic_mean": 1.8}, "hole": {"density_of_states": 2.5, "harmonic_mean": 1.7}}}, "notes_on_the_results": {"notes_with_values_in_HSE06_unless_they_name_another_method": ["Sc_Hf–Y_Zr(-1) is never the lowest charge (a negative U), by at least 0.25 eV: 0 and -2 are equal at 1.21 eV from the valence band's edge.", "When the search's Sc_Hf–Y_Zr(0), which is 0.26 eV above the lowest, was given an electron, it relaxed to a state 0.30 eV above the lowest Sc_Hf–Y_Zr(-1).", "In HSE06, DD-r²SCAN, HISS and r²SCAN an atom moves by over 0.6 Å, so one straight vibration describes the change only roughly."]}, "run_times": ["HSE06 relaxation and search for lower electronic states in our DFT code, 4 runs (144 atoms): 27 to 61 s each on one H100.", "HSE06 in our DFT code: both charges' relaxations, the points of both curves, and the searches for lower electronic states (144 atoms): 267 s on one H100.", "HSE06 relaxation of the perfect supercell, and band edges in the primitive cell, in our DFT code (144 atoms): 24 s on one H200.", "HSE06 electron–phonon couplings with the band edges in our DFT code (144 atoms): 59 s on one H100.", "DD-r²SCAN in our DFT code: both charges' relaxations, the points of both curves, and the searches for lower electronic states (144 atoms): 332 s on one H100.", "DD-r²SCAN relaxation of the perfect supercell, and band edges in the primitive cell, in our DFT code (144 atoms): 24 s on one H200.", "HISS in our DFT code: both charges' relaxations, the points of both curves, and the searches for lower electronic states (144 atoms): 520 s on one H100.", "HISS relaxation of the perfect supercell, and band edges in the primitive cell, in our DFT code (144 atoms): 34 s on one H200.", "r²SCAN in our DFT code: both charges' relaxations, the points of both curves, and the searches for lower electronic states (144 atoms): 1,674 s on 32 vCPUs (AMD EPYC 9755).", "r²SCAN relaxation of the perfect supercell, and band edges in the primitive cell, in our DFT code (144 atoms): 17 s on 32 vCPUs (AMD EPYC)."]}